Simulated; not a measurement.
{"series": "The residual resistivity of NiSi (MnP type) with Cl on sites of Si", "what_changes": "their number", "about": "These values are gathered from the members' own records, and the series may have further members that aren't given here. A pair of members is compared in the methods that have both. The methods disagree on it if two put it in opposite orders, each by more than any stated margin, and it's otherwise too close to tell if one is within that margin. Signs are counted likewise. A percentage is null where the mean size is within the margin. Agreement between methods doesn't show that they're right.", "quantities": [{"quantity": "the residual resistivity, in µΩ·cm", "methods_and_checks": ["The Kubo–Greenwood formula on plane-wave DFT in VASP, with our own extrapolation from an added scattering rate η to none, in three random supercells of about 200 sites, with their atoms at rest after relaxations by a learned potential and then PBEsol. The cells' scatter leaves a value unsure by several per cent or more, in all the methods alike, so close members' order is unsure. We didn't calculate whether a crystal would hold so much disorder. We compared about 680 of our results with about 3 defects for each 100 sites, in PBEsol, with the dilute limit by another method and program, which they needn't match exactly. In hosts with ample carriers, about 530 defects with no spin gave a median of 0.99 times that limit, with four fifths between 0.78 and 1.22 times, and all between 0.3 and 2.5. Another 70 weak scatterers, whose limit is under 5 µΩ·cm, gave 0.8 to 2.3 times, and 34 that were run with spin 0.2 to 1.9. In semimetals and other hosts with few carriers, 46 gave 0.1 to 3.3 times. That leaves out the cases that we call unresolved and ten whose guests lay in another place, and no larger amount was compared. The functionals share these errors, so their spread is no bound on them. This method narrowly passed its lab check on crystals. r²SCAN (or PBEsol, for three with moments) was off by a factor of 1.32 on average, where our limit for passing is 1.35, against the measured residual resistivities of 21 crystals with 2 to 26% of vacancies or solutes. It gave 0.6 to 1.3 times the measured value, but 3.5 times for one nitride whose perfect crystal is unstable. It put in the right order all ten pairs that differ only in amount, and whose measured values differ by over 20%. None had interstitials or exchanged atoms, and none was of NiAl, TiN, Ru, Mo, Rh or Ir."], "members": [{"member": "3.1 for each 100 of all its sites, which is 6% of its Si sites", "r²SCAN": 84.7, "PBEsol": 80.2, "LDA": 79.6}, {"member": "6.2 for each 100 of all its sites, which is 12% of its Si sites", "r²SCAN": 146.0, "PBEsol": 136.0, "LDA": 134.0}, {"member": "12.0 for each 100 of all its sites, which is 24% of its Si sites", "note": "A cell changed its shape by 4%, which a film's surroundings might not allow.", "r²SCAN": 208.0, "PBEsol": 191.0, "LDA": 189.0}], "agreement": {"margin": 2.0, "all methods": {"on_each_member's_sign": {"agree": 3, "disagree": 0}, "on_each_pair's_order": {"agree": 3, "disagree": 0}}, "PBEsol against r²SCAN": {"on_each_member's_sign": {"agree": 3, "disagree": 0}, "on_each_pair's_order": {"agree": 3, "disagree": 0}, "mean_difference": -10.5, "mean_absolute_difference_as_percent_of_the_mean_size": 7.2, "mean_absolute_difference_in_changes_between_members_as_percent_of_their_mean_size": 10.1}, "LDA against r²SCAN": {"on_each_member's_sign": {"agree": 3, "disagree": 0}, "on_each_pair's_order": {"agree": 3, "disagree": 0}, "mean_difference": -12.0, "mean_absolute_difference_as_percent_of_the_mean_size": 8.2, "mean_absolute_difference_in_changes_between_members_as_percent_of_their_mean_size": 11.3}}}]}